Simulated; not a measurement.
{"formula": "ZnAl10O16", "space_group": "R3m", "property": "shifts of the vibrations at Γ with pressure", "method": {"name": "harmonic modes at Γ, from force constants by perturbation theory in r²SCAN, in cells with 2% less and more volume, with the shape and atoms relaxed", "program": "The DFT code, with our own scripts for the modes and their slopes", "known_error": "In our tests on 14 insulators without moments, half of 62 measured slopes, all under 10 cm⁻¹ per GPa, were met within 0.4, and nine in ten within 1.1."}, "notes": ["A Grüneisen parameter is −d ln ν/d ln V, and a slope is that times the frequency over the bulk modulus, both at zero pressure and 0 K.", "In our tests, two codes' Grüneisen parameters differed by up to 0.15 for lines above 170 cm⁻¹, and mostly by up to 0.4 for those from 90 to 150, and none under 90 was compared. For a line near 90 cm⁻¹ that pressure softens fast, they were −5.9 and −4.4.", "Polar modes are taken at their transverse frequencies.", "The remaining notes are on the crystal's structure and ground state.", "The gap in r²SCAN is typically 20 to 30% too narrow, by our tests."], "values": {"highest_mode_slope_cm-1_per_GPa": 4.4, "highest_mode_gruneisen_parameter": 1.04, "least_gruneisen_parameter_of_modes_from_50_cm-1": 0.16, "modes": [{"frequency_cm-1": 138, "symmetry": "E", "allowed_in": "Raman and infrared", "gruneisen_parameter": 0.2, "slope_cm-1_per_GPa": 0.1, "kinetic_energy_and_motion": "Al 46%, O 40%"}, {"frequency_cm-1": 187, "symmetry": "A1", "allowed_in": "Raman and infrared", "gruneisen_parameter": 1.35, "slope_cm-1_per_GPa": 1.2, "kinetic_energy_and_motion": "Zn 80%"}, {"frequency_cm-1": 197, "symmetry": "E", "allowed_in": "Raman and infrared", "gruneisen_parameter": 0.69, "slope_cm-1_per_GPa": 0.6, "kinetic_energy_and_motion": "Zn 50%, Al 27%, O 23%"}, {"frequency_cm-1": 232, "symmetry": "A2", "allowed_in": "neither Raman nor infrared", "gruneisen_parameter": 1.36, "slope_cm-1_per_GPa": 1.5, "kinetic_energy_and_motion": "Al 67%, O 33%"}, {"frequency_cm-1": 244, "symmetry": "E", "allowed_in": "Raman and infrared", "gruneisen_parameter": 0.68, "slope_cm-1_per_GPa": 0.8, "kinetic_energy_and_motion": "Al 58%, O 30%"}, {"frequency_cm-1": 259, "symmetry": "E", "allowed_in": "Raman and infrared", "gruneisen_parameter": 1.11, "slope_cm-1_per_GPa": 1.4, "kinetic_energy_and_motion": "Al 60%, O 39%"}, {"frequency_cm-1": 271, "symmetry": "A2", "allowed_in": "neither Raman nor infrared", "gruneisen_parameter": 0.16, "slope_cm-1_per_GPa": 0.2, "kinetic_energy_and_motion": "Al 72%, O 28%"}, {"frequency_cm-1": 284, "symmetry": "A1", "allowed_in": "Raman and infrared", "gruneisen_parameter": 1.31, "slope_cm-1_per_GPa": 1.8, "kinetic_energy_and_motion": "O 51%, Al 47%"}, {"frequency_cm-1": 293, "symmetry": "E", "allowed_in": "Raman and infrared", "gruneisen_parameter": 0.78, "slope_cm-1_per_GPa": 1.1, "kinetic_energy_and_motion": "Al 61%, O 37%"}, {"frequency_cm-1": 305, "symmetry": "E", "allowed_in": "Raman and infrared", "gruneisen_parameter": 1.01, "slope_cm-1_per_GPa": 1.4, "kinetic_energy_and_motion": "Al 55%, O 45%"}, {"frequency_cm-1": 325, "symmetry": "E", "allowed_in": "Raman and infrared", "gruneisen_parameter": 0.84, "slope_cm-1_per_GPa": 1.3, "kinetic_energy_and_motion": "Al 56%, O 44%"}, {"frequency_cm-1": 341, "symmetry": "A1", "allowed_in": "Raman and infrared", "gruneisen_parameter": 0.69, "slope_cm-1_per_GPa": 1.1, "kinetic_energy_and_motion": "Al 59%, O 40%"}, {"frequency_cm-1": 342, "symmetry": "E", "allowed_in": "Raman and infrared", "gruneisen_parameter": 0.63, "slope_cm-1_per_GPa": 1.0, "kinetic_energy_and_motion": "Al 51%, O 49%"}, {"frequency_cm-1": 345, "symmetry": "A2", "allowed_in": "neither Raman nor infrared", "gruneisen_parameter": 1.06, "slope_cm-1_per_GPa": 1.7, "kinetic_energy_and_motion": "O 94%"}, {"frequency_cm-1": 359, "symmetry": "A1", "allowed_in": "Raman and infrared", "gruneisen_parameter": 0.68, "slope_cm-1_per_GPa": 1.2, "kinetic_energy_and_motion": "Al 71%, O 29%"}, {"frequency_cm-1": 369, "symmetry": "E", "allowed_in": "Raman and infrared", "gruneisen_parameter": 1.43, "slope_cm-1_per_GPa": 2.5, "kinetic_energy_and_motion": "O 62%, Al 38%"}, {"frequency_cm-1": 393, "symmetry": "A1", "allowed_in": "Raman and infrared", "gruneisen_parameter": 1.01, "slope_cm-1_per_GPa": 1.9, "kinetic_energy_and_motion": "Al 56%, O 43%"}, {"frequency_cm-1": 393, "symmetry": "A2", "allowed_in": "neither Raman nor infrared", "gruneisen_parameter": 1.17, "slope_cm-1_per_GPa": 2.2, "kinetic_energy_and_motion": "O 99%"}, {"frequency_cm-1": 396, "symmetry": "E", "allowed_in": "Raman and infrared", "gruneisen_parameter": 1.13, "slope_cm-1_per_GPa": 2.1, "kinetic_energy_and_motion": "O 89%"}, {"frequency_cm-1": 427, "symmetry": "E", "allowed_in": "Raman and infrared", "gruneisen_parameter": 0.82, "slope_cm-1_per_GPa": 1.6, "kinetic_energy_and_motion": "O 68%, Al 31%"}, {"frequency_cm-1": 433, "symmetry": "A1", "allowed_in": "Raman and infrared", "gruneisen_parameter": 0.68, "slope_cm-1_per_GPa": 1.4, "kinetic_energy_and_motion": "O 60%, Al 40%"}, {"frequency_cm-1": 441, "symmetry": "E", "allowed_in": "Raman and infrared", "gruneisen_parameter": 1.06, "slope_cm-1_per_GPa": 2.2, "kinetic_energy_and_motion": "Al 53%, O 44%"}, {"frequency_cm-1": 462, "symmetry": "E", "allowed_in": "Raman and infrared", "gruneisen_parameter": 1.58, "slope_cm-1_per_GPa": 3.5, "kinetic_energy_and_motion": "O 73%, Al 27%; stretches Al–O"}, {"frequency_cm-1": 476, "symmetry": "E", "allowed_in": "Raman and infrared", "gruneisen_parameter": 1.18, "slope_cm-1_per_GPa": 2.6, "kinetic_energy_and_motion": "O 88%"}, {"frequency_cm-1": 490, "symmetry": "E", "allowed_in": "Raman and infrared", "gruneisen_parameter": 1.8, "slope_cm-1_per_GPa": 4.2, "kinetic_energy_and_motion": "O 63%, Al 36%; stretches Al–O"}, {"frequency_cm-1": 521, "symmetry": "A1", "allowed_in": "Raman and infrared", "gruneisen_parameter": 1.16, "slope_cm-1_per_GPa": 2.9, "kinetic_energy_and_motion": "O 75%, Al 25%"}, {"frequency_cm-1": 529, "symmetry": "E", "allowed_in": "Raman and infrared", "gruneisen_parameter": 1.44, "slope_cm-1_per_GPa": 3.6, "kinetic_energy_and_motion": "O 80%, Al 19%; stretches Al–O"}, {"frequency_cm-1": 534, "symmetry": "A1", "allowed_in": "Raman and infrared", "gruneisen_parameter": 1.32, "slope_cm-1_per_GPa": 3.3, "kinetic_energy_and_motion": "O 57%, Al 42%; stretches Al–O"}, {"frequency_cm-1": 553, "symmetry": "E", "allowed_in": "Raman and infrared", "gruneisen_parameter": 1.3, "slope_cm-1_per_GPa": 3.4, "kinetic_energy_and_motion": "O 58%, Al 41%; stretches Al–O"}, {"frequency_cm-1": 554, "symmetry": "A2", "allowed_in": "neither Raman nor infrared", "gruneisen_parameter": 1.54, "slope_cm-1_per_GPa": 4.0, "kinetic_energy_and_motion": "O 73%, Al 27%; stretches Al–O"}, {"frequency_cm-1": 559, "symmetry": "E", "allowed_in": "Raman and infrared", "gruneisen_parameter": 1.19, "slope_cm-1_per_GPa": 3.1, "kinetic_energy_and_motion": "O 62%, Al 38%"}, {"frequency_cm-1": 568, "symmetry": "A2", "allowed_in": "neither Raman nor infrared", "gruneisen_parameter": 1.49, "slope_cm-1_per_GPa": 4.0, "kinetic_energy_and_motion": "O 74%, Al 26%; stretches Al–O"}, {"frequency_cm-1": 582, "symmetry": "A1", "allowed_in": "Raman and infrared", "gruneisen_parameter": 1.42, "slope_cm-1_per_GPa": 3.9, "kinetic_energy_and_motion": "O 58%, Al 40%"}, {"frequency_cm-1": 584, "symmetry": "E", "allowed_in": "Raman and infrared", "gruneisen_parameter": 1.46, "slope_cm-1_per_GPa": 4.0, "kinetic_energy_and_motion": "O 55%, Al 44%; stretches Al–O"}, {"frequency_cm-1": 596, "symmetry": "A1", "allowed_in": "Raman and infrared", "gruneisen_parameter": 1.48, "slope_cm-1_per_GPa": 4.2, "kinetic_energy_and_motion": "Al 70%, O 30%; stretches Al–O"}, {"frequency_cm-1": 617, "symmetry": "E", "allowed_in": "Raman and infrared", "gruneisen_parameter": 1.42, "slope_cm-1_per_GPa": 4.1, "kinetic_energy_and_motion": "O 80%, Al 20%; stretches Al–O"}, {"frequency_cm-1": 619, "symmetry": "A1", "allowed_in": "Raman and infrared", "gruneisen_parameter": 1.53, "slope_cm-1_per_GPa": 4.5, "kinetic_energy_and_motion": "Al 58%, O 42%; stretches Al–O"}, {"frequency_cm-1": 622, "symmetry": "E", "allowed_in": "Raman and infrared", "gruneisen_parameter": 1.01, "slope_cm-1_per_GPa": 3.0, "kinetic_energy_and_motion": "Al 56%, O 43%; stretches Al–O"}, {"frequency_cm-1": 644, "symmetry": "E", "allowed_in": "Raman and infrared", "gruneisen_parameter": 1.11, "slope_cm-1_per_GPa": 3.4, "kinetic_energy_and_motion": "O 90%"}, {"frequency_cm-1": 651, "symmetry": "A1", "allowed_in": "Raman and infrared", "gruneisen_parameter": 1.59, "slope_cm-1_per_GPa": 4.9, "kinetic_energy_and_motion": "O 51%, Al 49%; stretches Al–O"}, {"frequency_cm-1": 666, "symmetry": "A1", "allowed_in": "Raman and infrared", "gruneisen_parameter": 1.13, "slope_cm-1_per_GPa": 3.6, "kinetic_energy_and_motion": "Al 71%, O 29%; stretches Al–O"}, {"frequency_cm-1": 669, "symmetry": "E", "allowed_in": "Raman and infrared", "gruneisen_parameter": 0.97, "slope_cm-1_per_GPa": 3.1, "kinetic_energy_and_motion": "O 74%, Al 25%"}, {"frequency_cm-1": 677, "symmetry": "A1", "allowed_in": "Raman and infrared", "gruneisen_parameter": 1.32, "slope_cm-1_per_GPa": 4.2, "kinetic_energy_and_motion": "O 81%, Al 19%; stretches Al–O"}, {"frequency_cm-1": 683, "symmetry": "E", "allowed_in": "Raman and infrared", "gruneisen_parameter": 1.05, "slope_cm-1_per_GPa": 3.4, "kinetic_energy_and_motion": "O 71%, Al 29%; stretches Al–O"}, {"frequency_cm-1": 743, "symmetry": "A1", "allowed_in": "Raman and infrared", "gruneisen_parameter": 1.28, "slope_cm-1_per_GPa": 4.5, "kinetic_energy_and_motion": "O 90%; stretches Al–O"}, {"frequency_cm-1": 773, "symmetry": "A1", "allowed_in": "Raman and infrared", "gruneisen_parameter": 1.3, "slope_cm-1_per_GPa": 4.7, "kinetic_energy_and_motion": "O 86%; stretches Al–O"}, {"frequency_cm-1": 779, "symmetry": "E", "allowed_in": "Raman and infrared", "gruneisen_parameter": 1.44, "slope_cm-1_per_GPa": 5.3, "kinetic_energy_and_motion": "O 73%, Al 27%; stretches Al–O"}, {"frequency_cm-1": 781, "symmetry": "A1", "allowed_in": "Raman and infrared", "gruneisen_parameter": 1.11, "slope_cm-1_per_GPa": 4.1, "kinetic_energy_and_motion": "O 76%, Al 24%; stretches Al–O"}, {"frequency_cm-1": 815, "symmetry": "E", "allowed_in": "Raman and infrared", "gruneisen_parameter": 1.36, "slope_cm-1_per_GPa": 5.2, "kinetic_energy_and_motion": "O 76%, Al 24%; stretches Al–O"}, {"frequency_cm-1": 818, "symmetry": "A1", "allowed_in": "Raman and infrared", "gruneisen_parameter": 1.24, "slope_cm-1_per_GPa": 4.8, "kinetic_energy_and_motion": "O 92%"}, {"frequency_cm-1": 874, "symmetry": "A1", "allowed_in": "Raman and infrared", "gruneisen_parameter": 1.15, "slope_cm-1_per_GPa": 4.7, "kinetic_energy_and_motion": "O 76%, Al 24%; stretches Al–O"}, {"frequency_cm-1": 891, "symmetry": "A1", "allowed_in": "Raman and infrared", "gruneisen_parameter": 1.04, "slope_cm-1_per_GPa": 4.4, "kinetic_energy_and_motion": "O 81%, Al 19%; stretches Al–O"}], "bulk_modulus_GPa": 212, "percent_change_of_axes_for_1_percent_of_volume": {"a": 0.31, "c": 0.37}}, "structure": {"cell": {"a": 5.656, "c": 27.116}, "sites": [["Zn", "3a", 0, 0, 0.0002], ["Al", "3a", 0, 0, 0.1185], ["Al", "3a", 0, 0, 0.3118], ["Al", "3a", 0, 0, 0.5001], ["Al", "3a", 0, 0, 0.6213], ["Al", "9b", 0.1615, 0.8385, 0.8895], ["Al", "9b", 0.1686, 0.8314, 0.3968], ["O", "3a", 0, 0, 0.1874], ["O", "3a", 0, 0, 0.4344], ["O", "3a", 0, 0, 0.6878], ["O", "3a", 0, 0, 0.9273], ["O", "9b", 0.1542, 0.8458, 0.2676], ["O", "9b", 0.165, 0.835, 0.7629], ["O", "9b", 0.166, 0.834, 0.5237], ["O", "9b", 0.1875, 0.8125, 0.0217]], "relaxed_in": "r²SCAN", "starting_structure": "a calculated one from the Materials Project"}, "ground_state": {"method": "r²SCAN", "program": "dft", "energy_above_hull_meV_per_atom": 29, "magnetic_order": "none"}, "notes_on_the_results": {"notes": ["A separate calculation of its harmonic spectrum, by frozen waves, found no imaginary mode at its own wavevectors."]}, "run_times": {"this_property": ["r²SCAN relaxation in a fixed cell, 5 runs (27 atoms, 196 k-points): from 14 s (3 steps) to 21 s (5 steps) on 16 vCPUs (AMD EPYC), summing to 84 s.", "r²SCAN DFPT Γ-point phonons with their ground state, 3 runs (27 atoms, 32 k-points): 25 to 32 s each on 16 vCPUs (AMD EPYC), summing to 88 s.", "Together these used 46 vCPU-minutes."]}}